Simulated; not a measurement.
{"title": "S in place of N, by its depth in GaN(000-1)-2×2 with Ga adatoms", "sort": "surface segregation", "process": "epitaxy on GaN from the vapour, or its doping, pretreatment or contamination", "equation": "S (deep) + N (shallow) → S (shallow) + N (deep)", "surface": "GaN(000-1)-2×2 with Ga adatoms: the face that ends in N, with one adatom over a hollow and one rest atom in each 2×2 unit. It is clean.", "series": [{"series": "surface segregation, as the dopant changes (its sublattice: anion sites; crystal: GaN; face: (000-1)-2×2 with metal adatoms; cover: none)", "what_changes": "the dopant", "here": "S"}, {"series": "surface segregation, as the face changes (dopant: S; its sublattice: anion sites; crystal: GaN; cover: none)", "what_changes": "the face", "here": "(000-1)-2×2 with metal adatoms"}], "method": {"slab": "The slab has 10 atomic layers, and was built at the bulk's r²SCAN+rVV10 lattice constants. Its lowest two layers are held, as is the underside's ending of H on three dangling bonds in four and NH₃ on the fourth. The top's reconstruction and cover were chosen, and weren't tested against others. The dopant was relaxed from the lattice's sites, and from those with four neighbours in the lattice also with one bond stretched. No other form, such as an interstitial, was searched for. For this record DFT relaxed all but the 45 held atoms of the slab's 144 (Ga₆₃N₆₂H₁₈S), in a periodic cell of 11.01 by 11.01 Å at 120° (1.05 nm²) that is 27.5 Å high.", "dft": "Plane-wave PAW DFT in our DFT code, with a cutoff of 510 eV (around which the plane waves fade out), a 2×2 mesh of k-points shifted from Γ by 0.5 and 0.5 of a step, Gaussian smearing of 0.02 eV and a dipole correction. Structures were converged on r²SCAN+rVV10's own forces, to 0.03 eV/Å unless a doubt says otherwise, by our optimiser, in which a learned potential only chooses the next point. Each energy is then a single point with a search for lower electronic states, magnetic ones included. The values in HSE06-D3(BJ), rev-vdW-DF2 and RPBE are such single points on r²SCAN+rVV10's structures, and not those methods' own minima or saddles. RPBE has no dispersion term, so can put a state that dispersion binds, as it does a large adsorbed molecule, far too high.", "search": "Each slab was relaxed by DFT from the built lattice, with no search for rebuilt forms, so a lower form may exist.", "warnings": "The optimiser's points go through the program's interface for dynamics, which can warn of a trajectory's energy whenever the search jumps to an unrelated structure. A real change of electronic state at a given structure shows against its single point, and is then listed as a doubt."}, "known_errors": ["This sort of step missed our check against measurements. Against 6 measured segregation enthalpies on Si(001) and Ge(001), r²SCAN+rVV10 was off by 0.29 eV on average (53% of their mean size), and too low in 4. On the same structures the error was 0.30 eV (53%) in HSE06-D3(BJ), 0.26 eV (47%) in rev-vdW-DF2, 0.28 eV (51%) in RPBE. Of 9 differences over 0.3 eV between those cases, r²SCAN+rVV10 had the right sign in 8, and was off by 0.39 eV (72%) on average. The references are all one laboratory's, from growth that may not have reached equilibrium, and no compound was checked.", "On our structures, mostly of non-metals, VASP's single points repeated 133 of r²SCAN+rVV10's barriers to 0.008 eV on average (1% of their mean size), and 159 reaction energies to 0.012 eV (1%). A finer k-mesh moved such values by under 0.01 eV on average (under 1%), and by 0.17 eV at most.", "Segregation energies can depend more on the k-mesh than that average, where the dopant gives a carrier. A dopant can also give its carrier to the surface's own states, and its energy then needn't have levelled off by the deep reference's layer.", "Energies are electronic ones, extrapolated to no smearing, with no zero-point, thermal or entropy terms and no spin–orbit coupling. They hold for this slab and coverage, and the slab's size wasn't varied for this case."], "doubts": ["This thin slab has an unscreened field from the crystal's polarisation, which a thick film lacks. It shifts a charged dopant's energy with depth, so these values aren't a thick film's.", "Some of these results are doubtful; see the notes after them."], "values": [{"quantity": "segregation energy to the top atomic layer (a site that bears an adatom)", "definition": "The neutral slab's energy with the S atom there, less that with it in the fifth atomic layer, so it's negative where the shallower site is favoured. There is one S atom to 105 Å² of the face, so neither state is the dilute bulk's. Where a layer has several such sites, the lowest counts.", "eV": {"r²SCAN+rVV10": -1.64, "HSE06-D3(BJ)": -1.57, "rev-vdW-DF2": -1.59, "RPBE": -1.6}, "agreement": "The slab's 3 methods with dispersion agree on the sign, and span 0.07 eV, or 4% of r²SCAN+rVV10's value. RPBE, without dispersion, has the same sign as r²SCAN+rVV10."}, {"quantity": "segregation energy to the top atomic layer (a threefold site)", "definition": "As for the value before, at this site.", "eV": {"r²SCAN+rVV10": -1.61, "HSE06-D3(BJ)": -1.52, "rev-vdW-DF2": -1.64, "RPBE": -1.66}, "agreement": "The slab's 3 methods with dispersion agree on the sign, and span 0.12 eV, or 7% of r²SCAN+rVV10's value. RPBE, without dispersion, has the same sign as r²SCAN+rVV10."}, {"quantity": "segregation energy to the third atomic layer", "definition": "As for the value before, at this site.", "eV": {"r²SCAN+rVV10": -1.03, "HSE06-D3(BJ)": -1.03, "rev-vdW-DF2": -1.08, "RPBE": -1.13}, "agreement": "The slab's 3 methods with dispersion agree on the sign, and span 0.05 eV, or 5% of r²SCAN+rVV10's value. RPBE, without dispersion, has the same sign as r²SCAN+rVV10."}], "states": {"about": "All of these are r²SCAN+rVV10's, unless a key names another method. An atom's number is its place in the cell, and a bonded neighbour is any atom within about 1.3 times the sum of the covalent radii, which at a saddle can be a mere contact. Atoms' moments are Hirshfeld's. A slab's gap and edges are those of the whole thin slab at its k-points, surface states and underside included, so they aren't the material's own. Those points omit Γ, so they can overstate even the slab's gap, and serve only to compare states. The dipole is the whole cell's, and is positive where its positive end is on top.", "each": [{"state": "S in the top atomic layer (a site that bears an adatom)", "formula": "Ga₆₃N₆₂H₁₈S", "forms_relaxed_by_dft": 2, "bonded_neighbours_Å": {"S5": "Ga15 2.30, Ga18 2.32, Ga19 2.32, Ga143 2.70"}, "bader_charges_e": {"S5": -1.01}, "moments_muB": {"cell": 1.0, "Ga143": 0.56, "N8": 0.14, "N10": 0.14}, "gap_eV": {"r²SCAN+rVV10": 1.06, "HSE06-D3(BJ)": 1.64}, "band_edges_from_the_vacuum_eV": {"r²SCAN+rVV10": {"highest_filled": -5.08, "lowest_empty": -4.02}, "HSE06-D3(BJ)": {"highest_filled": -5.25, "lowest_empty": -3.61}}, "dipole_e_Å": -0.3, "positions_Å": "S5 1.83 3.17 19.88; Ga15 0.79 1.38 18.86; Ga18 3.82 3.17 18.68; Ga19 0.83 4.89 18.68; Ga143 3.11 5.40 20.68"}, {"state": "S in the top atomic layer (a threefold site)", "formula": "Ga₆₃N₆₂H₁₈S", "forms_relaxed_by_dft": 1, "bonded_neighbours_Å": {"S4": "Ga13 2.25, Ga16 2.25, Ga18 2.28"}, "bader_charges_e": {"S4": -0.95}, "moments_muB": {"cell": 1.0, "Ga143": 0.57, "N10": 0.11}, "gap_eV": {"r²SCAN+rVV10": 0.59, "HSE06-D3(BJ)": 1.13}, "band_edges_from_the_vacuum_eV": {"r²SCAN+rVV10": {"highest_filled": -4.72, "lowest_empty": -4.13}, "HSE06-D3(BJ)": {"highest_filled": -4.84, "lowest_empty": -3.71}}, "dipole_e_Å": -0.37, "positions_Å": "S4 4.58 1.59 19.77; Ga13 3.66 -0.02 18.51; Ga16 6.44 1.59 18.51; Ga18 3.62 3.27 18.56"}, {"state": "S in the third atomic layer", "formula": "Ga₆₃N₆₂H₁₈S", "forms_relaxed_by_dft": 4, "bonded_neighbours_Å": {"S27": "Ga39 2.28, Ga37 2.28, Ga41 2.29, Ga15 2.51"}, "bader_charges_e": {"S27": -1.05}, "moments_muB": {"cell": 1.0, "Ga143": 0.58}, "gap_eV": {"r²SCAN+rVV10": 0.61, "HSE06-D3(BJ)": 1.14}, "band_edges_from_the_vacuum_eV": {"r²SCAN+rVV10": {"highest_filled": -4.58, "lowest_empty": -3.97}, "HSE06-D3(BJ)": {"highest_filled": -4.7, "lowest_empty": -3.55}}, "dipole_e_Å": -0.45, "positions_Å": "Ga15 0.94 1.62 19.50; S27 0.91 1.58 16.99; Ga37 1.94 -0.18 15.97; Ga39 -1.13 1.59 15.97; Ga41 1.94 3.37 15.98"}, {"state": "S in the fifth atomic layer", "formula": "Ga₆₃N₆₂H₁₈S", "forms_relaxed_by_dft": 4, "bonded_neighbours_Å": {"S53": "Ga63 2.24, Ga66 2.25, Ga67 2.25, Ga41 2.34"}, "bader_charges_e": {"S53": -1.06}, "moments_muB": {"cell": 1.0, "Ga143": 0.56, "N8": 0.11, "N10": 0.11}, "gap_eV": {"r²SCAN+rVV10": 0.72, "HSE06-D3(BJ)": 1.27}, "band_edges_from_the_vacuum_eV": {"r²SCAN+rVV10": {"highest_filled": -4.8, "lowest_empty": -4.08}, "HSE06-D3(BJ)": {"highest_filled": -4.93, "lowest_empty": -3.66}}, "dipole_e_Å": -0.7, "positions_Å": "Ga41 1.82 3.16 16.55; S53 1.83 3.16 14.21; Ga63 0.79 1.37 13.37; Ga66 3.92 3.19 13.39; Ga67 0.80 4.99 13.39"}]}, "notes_on_the_results": {"doubts": ["In the deep reference an unpaired carrier is trapped on Ga143, 6.7 Å from the dopant. So that is no neutral dopant in the bulk, and each value depends on the reference's depth, through the two charges' attraction."]}, "run_times": ["r²SCAN+rVV10 relaxation in our DFT code, with the learned potential PET-MAD choosing the steps, 11 runs (144 atoms): 939 to 3,517 s each on 16 vCPUs (AMD EPYC, Intel Xeon).", "r²SCAN+rVV10 single point in our DFT code, with a search for lower electronic states, 11 runs (144 atoms): 305 to 944 s each on 16 vCPUs (AMD EPYC, AMD EPYC 9755, Intel Xeon, Intel Xeon Platinum 8488C).", "rev-vdW-DF2 single point in our DFT code, with a search for lower electronic states, 4 runs (144 atoms): 222 to 384 s each on 16 vCPUs (AMD EPYC).", "RPBE single point in our DFT code, with a search for lower electronic states, 4 runs (144 atoms): 235 to 422 s each on 16 vCPUs (AMD EPYC).", "HSE06-D3(BJ) single point in our DFT code, with a search for lower electronic states, 4 runs (144 atoms): 25 to 26 s each on one H100."]}